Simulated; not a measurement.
{"formula": "Fr2SnBi2", "space_group": "Ibam", "property": "orbital make-up of the electronic states", "method": {"name": "r²SCAN+rVV10, with Löwdin's projections of the states", "program": "our DFT code", "known_error": "In our tests on 61 crystals, our DFT code and VASP agreed within 0.05 eV on a centre and 1 point on a share nine times in ten, but another choice of orbitals often changes a share by 10 to 60% of itself, and typically moves a centre by 0.1 eV, or by 0.3 for an early metal's d and 0.7 for a metal's p."}, "notes": ["Our DFT code projects the states on free atoms' orbitals, made orthogonal by Löwdin's method, and our own script averages over energy, so counts and shares are approximate.", "A shell's centre is the mean energy of the middle 80% of its filled states, over all its element's atoms, and its marks are the means around their 10% and 90% points. Its count includes its share of the bonds, so a formally empty shell has one too.", "Energies are from the valence-band top, and states are counted down to −17 eV. A shell may have gaps between its marks, so its centre is a mean and needn't be a level. Weight in a distant band can pull a mark far out, and the centre too.", "The shares of the highest filled and the lowest empty state are means over any states that are degenerate with them. Those within 0.3 eV can differ, since a flatter band nearby can outweigh that state.", "The rest of the states lies in shells that aren't named, such as most elements' outer s, or in no orbital, as between the atoms. At the lowest empty state it is so large that the named shells are a poor description. Most metals' empty p shells aren't projected on, so their neighbours' counts and shares take in part of that weight.", "These states are calculated without spin–orbit coupling, which would split Bi 6p and Sn 5p, and could mix or swap the make-up of the band edges.", "The remaining notes are on the crystal's structure and ground state.", "Nearly all the compounds of Fr from which the hull is built are copies of like elements' compounds, so a missing competing phase is likelier than usual.", "The ground state's two gaps alone don't show whether spin–orbit coupling has inverted the bands.", "Without spin–orbit coupling, the gap in r²SCAN+rVV10 of a compound of Pb, Bi or Po can be far wider than the real one, as it is in PbTe and Bi₂Te₃.", "With spin–orbit coupling a gap in r²SCAN+rVV10 is usually too narrow, unless the bands are inverted, so it needn't be nearer the real one than the gap without."], "values": {"filled_shells": {"Sn 5s": {"electrons_per_atom": 1.4, "centre_eV": -7.31, "lower_mark_eV": -11.4, "upper_mark_eV": -6.1}, "Sn 5p": {"electrons_per_atom": 2.5, "centre_eV": null, "lower_mark_eV": null, "upper_mark_eV": -1.4}, "Bi 6s": {"electrons_per_atom": 1.8, "centre_eV": -10.36, "lower_mark_eV": -11.5, "upper_mark_eV": -6.7}, "Bi 6p": {"electrons_per_atom": 3.9, "centre_eV": -1.46, "lower_mark_eV": -4.7, "upper_mark_eV": -0.4}}, "shares_within_0.3_eV_of_the_valence_band_top_percent": {"Bi 6p": 94, "the rest": 6}, "shares_within_0.3_eV_of_the_conduction_band_bottom_percent": {"Bi 6p": 50, "Sn 5s": 21, "Sn 5p": 3, "Bi 6s": 1, "the rest": 26}, "shares_of_the_highest_filled_state_percent": {"Bi 6p": 97, "the rest": 3}, "shares_of_the_lowest_empty_state_percent": {"Bi 6p": 21, "Bi 6s": 16, "Sn 5s": 5, "the rest": 58}}, "structure": {"cell": {"a": 8.285, "b": 15.933, "c": 7.635}, "sites": [["Fr", "8j", 0.1693, 0.3599, 0], ["Sn", "4a", 0, 0, 0.25], ["Bi", "8j", 0.1744, 0.1057, 0]], "relaxed_in": "r²SCAN+rVV10", "starting_structure": "a guess, made by putting other elements into another crystal's structure, with its cell estimated from like compounds, by learned potentials and a fit to DFT's volumes"}, "ground_state": {"method": "r²SCAN+rVV10", "program": "our DFT code", "energy_above_hull_meV_per_atom": 2, "magnetic_order": "none"}, "notes_on_the_results": {"notes": ["Part of Sn 5p lies far down, among the s bands, which pull its lower mark down to −10.5 eV, and can pull its centre too, which comes out at −3.25 eV, so neither is given as a value."]}, "run_times": {"this_property": ["Our DFT code, r²SCAN+rVV10 single point with density of states (10 atoms, 5×5×5 k-mesh, 8×8×8 k-mesh for the density of states): 91 s on 16 vCPUs (Intel Xeon)."]}}